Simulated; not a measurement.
{"formula": "CuSO4·5H2O", "space_group": "P-1", "property": "electric field gradients and quadrupole couplings", "method": {"name": "r²SCAN+U+rVV10 (U = 3 eV on Cu)", "program": "dft", "known_error": "In our tests on 74 crystals, none a known magnet or with a U, 83 quadrupole couplings lay typically 10% from the measured ones, but small ones can be far off, and in four salts with nearly degenerate d orbitals Fe's Mössbauer splittings were mostly 1.6 to 3 times too large."}, "notes": ["The gradients are for atoms at rest. Vzz is the tensor's principal value of largest size. A coupling is the size of eQVzz/h, for the isotope's tabulated quadrupole moment Q (Stone, IAEA, INDC(NDS)-0833, 2021). A site's number counts its element's sites in the structure's order.", "The gradients are those of the magnetic state, whose order, uneven filling of the orbitals or slight distortion can give a site a gradient or an asymmetry that the structure's symmetry forbids. Where it makes a site's atoms differ, the largest is given. An NQR line leaves out the hyperfine field of that order, which would split it.", "Our tests had no ²H. Where water or a CH₃, NH₃ or NH₄ group turns, a measured coupling is an average, and can be far smaller.", "The remaining notes are on the crystal's structure and ground state.", "In our tests on ten oxides and oxychlorides of divalent Cu, the gap in r²SCAN with a U missed measured ones by 0.4 eV on average, and was from 1.0 too narrow to 0.4 too wide.", "r²SCAN+U+rVV10 can choose the wrong magnetic order, or give one to a crystal that really has none."], "caution": "Some of these results are doubtful; see the notes after them.", "structure": {"cell": {"a": 5.956, "b": 6.018, "c": 10.435, "alpha": 77.09, "beta": 82.51, "gamma": 72.4}, "sites": [["Cu", "1a", 0, 0, 0], ["Cu", "1g", 0, 0.5, 0.5], ["H", "2i", 0.0832, 0.1871, 0.7061], ["H", "2i", 0.1195, 0.3102, 0.0957], ["H", "2i", 0.1626, 0.635, 0.8828], ["H", "2i", 0.2228, 0.7887, 0.5132], ["H", "2i", 0.2422, 0.6032, 0.6487], ["H", "2i", 0.2941, 0.9063, 0.3049], ["H", "2i", 0.3324, 0.1684, 0.6252], ["H", "2i", 0.3281, 0.0995, 0.3731], ["H", "2i", 0.3424, 0.1811, 0.8741], ["H", "2i", 0.4291, 0.8935, 0.8905], ["S", "2i", 0.3775, 0.5131, 0.2155], ["O", "2i", 0.0182, 0.7353, 0.9208], ["O", "2i", 0.1605, 0.2034, 0.6177], ["O", "2i", 0.1366, 0.6924, 0.5787], ["O", "2i", 0.2059, 0.7514, 0.1862], ["O", "2i", 0.2942, 0.0339, 0.8987], ["O", "2i", 0.3345, 0.3975, 0.3532], ["O", "2i", 0.3636, 0.364, 0.1232], ["O", "2i", 0.3662, 0.9273, 0.3785], ["O", "2i", 0.3792, 0.4563, 0.8006]], "relaxed_in": "r²SCAN+U+rVV10 (U = 3 eV on Cu)", "starting_structure": "a measured one from the Crystallography Open Database"}, "values": {"sites": {"Cu1": {"Vzz_1e21_V_per_m2": -20.9, "asymmetry": 0.15, "Vzz_axis": "at 89° to its shortest bond (to O)", "isotope": "63Cu", "quadrupole_coupling_size_MHz": 111, "highest_NQR_line_MHz": 55.7}, "Cu2": {"Vzz_1e21_V_per_m2": -19.5, "asymmetry": 0.08, "Vzz_axis": "at 87° to its shortest bond (to O)", "isotope": "63Cu", "quadrupole_coupling_size_MHz": 104, "highest_NQR_line_MHz": 51.9}, "H1": {"Vzz_1e21_V_per_m2": 3.73, "asymmetry": 0.09, "isotope": "2H", "quadrupole_coupling_size_MHz": 0.258, "highest_NQR_line_MHz": 0.199}, "H2": {"Vzz_1e21_V_per_m2": 3.14, "asymmetry": 0.18, "isotope": "2H", "quadrupole_coupling_size_MHz": 0.217, "highest_NQR_line_MHz": 0.173}, "H3": {"Vzz_1e21_V_per_m2": 3.26, "asymmetry": 0.17, "isotope": "2H", "quadrupole_coupling_size_MHz": 0.225, "highest_NQR_line_MHz": 0.179}, "H4": {"Vzz_1e21_V_per_m2": 3.07, "asymmetry": 0.14, "isotope": "2H", "quadrupole_coupling_size_MHz": 0.212, "highest_NQR_line_MHz": 0.166}, "H5": {"Vzz_1e21_V_per_m2": 3.5, "asymmetry": 0.12, "isotope": "2H", "quadrupole_coupling_size_MHz": 0.242, "highest_NQR_line_MHz": 0.188}, "H6": {"Vzz_1e21_V_per_m2": 3.68, "asymmetry": 0.1, "isotope": "2H", "quadrupole_coupling_size_MHz": 0.254, "highest_NQR_line_MHz": 0.197}, "H7": {"Vzz_1e21_V_per_m2": 2.97, "asymmetry": 0.12, "isotope": "2H", "quadrupole_coupling_size_MHz": 0.205, "highest_NQR_line_MHz": 0.161}, "H8": {"Vzz_1e21_V_per_m2": 3.38, "asymmetry": 0.12, "isotope": "2H", "quadrupole_coupling_size_MHz": 0.233, "highest_NQR_line_MHz": 0.182}, "H9": {"Vzz_1e21_V_per_m2": 3.28, "asymmetry": 0.15, "isotope": "2H", "quadrupole_coupling_size_MHz": 0.227, "highest_NQR_line_MHz": 0.178}, "H10": {"Vzz_1e21_V_per_m2": 3.17, "asymmetry": 0.15, "isotope": "2H", "quadrupole_coupling_size_MHz": 0.219, "highest_NQR_line_MHz": 0.173}, "S": {"Vzz_1e21_V_per_m2": 0.9, "asymmetry": 0.48, "isotope": "33S", "quadrupole_coupling_size_MHz": 1.51, "highest_NQR_line_MHz": 0.781}, "O1": {"Vzz_1e21_V_per_m2": -15.5, "asymmetry": 0.42, "isotope": "17O", "quadrupole_coupling_size_MHz": 9.6, "highest_NQR_line_MHz": 2.79}, "O2": {"Vzz_1e21_V_per_m2": -13.2, "asymmetry": 0.67, "isotope": "17O", "quadrupole_coupling_size_MHz": 8.2, "highest_NQR_line_MHz": 2.29}, "O3": {"Vzz_1e21_V_per_m2": -12.7, "asymmetry": 0.65, "isotope": "17O", "quadrupole_coupling_size_MHz": 7.87, "highest_NQR_line_MHz": 2.21}, "O4": {"Vzz_1e21_V_per_m2": 13.4, "asymmetry": 0.09, "isotope": "17O", "quadrupole_coupling_size_MHz": 8.3, "highest_NQR_line_MHz": 2.49}, "O5": {"Vzz_1e21_V_per_m2": -14.8, "asymmetry": 0.52, "isotope": "17O", "quadrupole_coupling_size_MHz": 9.19, "highest_NQR_line_MHz": 2.63}, "O6": {"Vzz_1e21_V_per_m2": 13.3, "asymmetry": 0.08, "isotope": "17O", "quadrupole_coupling_size_MHz": 8.24, "highest_NQR_line_MHz": 2.47}, "O7": {"Vzz_1e21_V_per_m2": 13.6, "asymmetry": 0.19, "isotope": "17O", "quadrupole_coupling_size_MHz": 8.44, "highest_NQR_line_MHz": 2.51}, "O8": {"Vzz_1e21_V_per_m2": -12.5, "asymmetry": 0.86, "isotope": "17O", "quadrupole_coupling_size_MHz": 7.75, "highest_NQR_line_MHz": 2.1}, "O9": {"Vzz_1e21_V_per_m2": 13.5, "asymmetry": 0.08, "isotope": "17O", "quadrupole_coupling_size_MHz": 8.34, "highest_NQR_line_MHz": 2.5}}}, "ground_state": {"method": "r²SCAN+U+rVV10", "program": "dft", "energy_above_hull_meV_per_atom": 0, "magnetic_order": "ferromagnetic", "kind_of_order_is_decided_in_this_method": false}, "notes_on_the_results": {"notes": ["By Löwdin's projections, Cu1's d orbitals hold 9.18 electrons, and dxy + dx²−y² − (dxz + dyz)/2 − dz² is −0.75, with z along the axis of Vzz; Cu2's d orbitals hold 9.21 electrons, and dxy + dx²−y² − (dxz + dyz)/2 − dz² is −0.73, with z along the axis of Vzz. These counts move charge from anions to cations, so they compare only between sites with like neighbours, and to about 0.03 electron. A positive imbalance makes Vzz more positive, but uneven p orbitals, which aren't counted, often outweigh it.", "Where the asymmetry is near 1, Vzz's sign and axis say little.", "The remaining notes are on the crystal's structure and ground state.", "Its volume ends 5% smaller than in the measured structure from which it began. The calculation leaves out thermal and zero-point expansion.", "Learned potentials relaxed some other structures of this formula and put them higher, and DFT didn't calculate them, so one may still be lower.", "The magnetic order is undecided, since the lowest states are too close to rank with confidence.", "The electrons with a U may settle in several states, and this is the lowest that a search found in this cell."]}, "run_times": {"this_property": ["r²SCAN+U+rVV10 single point with electric field gradients (42 atoms, 120 k-points, spin-polarised): 67 s on 16 vCPUs (AMD EPYC).", "r²SCAN+U+rVV10 single point (42 atoms, 120 k-points, spin-polarised): 1.7 min on 16 vCPUs (AMD EPYC).", "Together these used 45 vCPU-minutes."]}}